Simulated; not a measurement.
{"formula": "Ni14RhZn", "space_group": "Amm2", "property": "magnetic ground state among collinear orders", "method": {"name": "r²SCAN", "program": "dft", "known_error": "On metals of V to Ni other than oxides and halides in our tests, it told rightly whether a magnet has a net moment or is an antiferromagnet in 82 of 96, made strong magnets' net moments 14% too large on average, and gave moments to 13 of 22 that have no magnetic order. Its competing phases and elements may have used any of our builds. Put on one zero, their energies agreed within 0.13 meV per atom in nine of ten, but about one magnetic run in fifty ended in another state."}, "notes": ["The moments are spins alone, and a site's is that within a sphere whose radius is about 0.4 of its atom's shortest bond.", "A label such as Ni1 counts that element's sites, in the structure's order.", "Moments that are too large can reverse the polarisation's sign, as they do in iron.", "In our tests r²SCAN made most magnetic metals' net moments too large, a few by over half. A weak moment can be several times too large, and even a large one may not be real."], "caution": "Some of these results are doubtful; see the notes after them.", "structure": {"cell": {"a": 8.141, "b": 4.972, "c": 8.637}, "sites": [["Ni", "2a", 0, 0, 0], ["Ni", "2a", 0, 0, 0.5003], ["Ni", "4c", 0.2476, 0, 0.1659], ["Ni", "4c", 0.2467, 0, 0.665], ["Ni", "4d", 0, 0.2506, 0.2489], ["Ni", "4e", 0.5, 0.2485, 0.5818], ["Ni", "8f", 0.2446, 0.2489, 0.4172], ["Rh", "2b", 0.5, 0, 0.8313], ["Zn", "2b", 0.5, 0, 0.3321]], "relaxed_in": "r²SCAN", "starting_structure": "a calculated one from the Alexandria database"}, "values": {"magnetic_order": "ferromagnetic", "kind_of_order_is_decided_in_this_method": true, "net_moment_μB_per_formula_unit": 10.25, "magnetisation_T": 0.68, "site_moments_μB": {"Ni1": 0.8, "Ni2": 0.75, "Ni3": 0.78, "Ni4": 0.8, "Ni5": 0.81, "Ni6": 0.67, "Ni7": 0.76, "Rh": 0.55, "Zn": -0.04}, "spin_polarisation_at_fermi_level_percent": -72, "list_of_orders": [{"order": "parallel spins", "energy_meV_per_magnetic_atom": 0}, {"order": "no moments", "energy_meV_per_magnetic_atom": 95}]}, "ground_state": {"method": "r²SCAN", "program": "dft", "energy_above_hull_meV_per_atom": 50}, "notes_on_the_results": {"notes": ["By their coarse meshes of k-points, the list's energies can be several meV off.", "The polarisation is averaged over about 0.1 eV, and is negative since it favours the minority spin.", "This is the lowest state found from 13 collinear starts. The list's distances and energies, per Ni or Rh atom, are from rougher runs with fewer k-points, on the structure relaxed from parallel spins. With the two compared states relaxed and with the full k-points, the best other state lies 94 meV per Ni or Rh atom higher."]}}